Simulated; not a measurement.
{"formula": "MgNb4Ru5", "space_group": "P4/mmm", "property": "relaxed structure and formation energy", "method": {"name": "r²SCAN", "program": "dft", "known_error": "On alloys and other crystals with few anions or none in our tests, it missed measured formation enthalpies by 0.05 eV per atom and volumes by 1.5% on average. Its competing phases and elements may have used any of our builds. Put on one zero, their energies agreed within 0.13 meV per atom in nine of ten, but about one magnetic run in fifty ended in another state."}, "notes": ["A learned potential took the relaxation's first steps, and DFT finished it. No distortion of lower symmetry was looked for, except any that an order of spins or orbitals brings, so the crystal may be unstable against one.", "The hull is built from a list of measured and predicted phases of these elements, in the same method. Most of those were relaxed by a learned potential and then loosely by DFT, which in a few left the potential's cell as it was.", "In our tests the cohesive energies of 22 transition metals missed by 0.4 eV per atom on average, and a compound carries its elements' errors in proportion.", "The states at the Fermi level are averaged over about 0.1 eV.", "A label such as Nb1 counts that element's sites, in the structure's order.", "The formation energy is relative to hcp Mg, bcc Nb and hcp Ru.", "Our list of phases has no other structure of this formula, so none was compared.", "The calculation leaves out spin–orbit coupling, which is strong on Ru, and can change or remove the moments, and with them the order and any gap.", "r²SCAN can give a metal moments that are too large, or that the real one lacks, and can choose the wrong order."], "caution": "Some of these results are doubtful; see the notes after them.", "structure": {"cell": {"a": 3.161, "c": 15.715}, "sites": [["Mg", "1a", 0, 0, 0], ["Nb", "2g", 0, 0, 0.1951], ["Nb", "2g", 0, 0, 0.3996], ["Ru", "1d", 0.5, 0.5, 0.5], ["Ru", "2h", 0.5, 0.5, 0.1073], ["Ru", "2h", 0.5, 0.5, 0.3003]], "relaxed_in": "r²SCAN", "before_relaxation": {"source": "a calculated one from the Alexandria database", "space_group": "P4/mmm", "cell": {"a": 3.193, "c": 15.735}, "sites": [["Mg", "1a", 0, 0, 0], ["Nb", "2g", 0, 0, 0.1955], ["Nb", "2g", 0, 0, 0.3991], ["Ru", "1d", 0.5, 0.5, 0.5], ["Ru", "2h", 0.5, 0.5, 0.1064], ["Ru", "2h", 0.5, 0.5, 0.302]]}}, "values": {"formation_energy_eV_per_atom": -0.302, "energy_above_hull_meV_per_atom": 52, "cohesive_energy_eV_per_atom": 6.19, "band_gap_eV": 0.0, "states_at_fermi_level_per_eV_per_atom": 0.76, "unenhanced_sommerfeld_coefficient_mJ_per_K2_per_mol_of_atoms": 1.79, "density_g_per_cm3": 9.53, "volume_Å3_per_atom": 15.7, "magnetic_order": "ferromagnetic", "kind_of_order_is_decided_in_this_method": false, "net_moment_μB_per_formula_unit": 0.85, "dimensions_of_bonding": 3, "is_polar": false, "nearest_neighbours_Å": {"Nb–Ru": 2.63, "Mg–Ru": 2.8}, "neighbours": {"Mg": "8 Ru at 2.80 Å, 2 Nb at 3.07 Å and 4 Mg at 3.16 Å", "Nb1": "8 Ru (4 at 2.63 and 4 at 2.78 Å), 1 Mg at 3.07 Å and 5 Nb (4 at 3.16 and 1 at 3.21 Å)", "Nb2": "8 Ru (4 at 2.73 and 4 at 2.74 Å) and 6 Nb (5 at 3.16 and 1 at 3.21 Å)", "Ru1": "8 Nb at 2.74 Å and 6 Ru (2 at 3.14 and 4 at 3.16 Å)", "Ru2": "4 Nb at 2.63 Å, 4 Mg at 2.80 Å and 5 Ru (1 at 3.03 and 4 at 3.16 Å)", "Ru3": "8 Nb (4 at 2.73 and 4 at 2.78 Å) and 6 Ru (1 at 3.03, 1 at 3.14 and 4 at 3.16 Å)"}, "lowest_mixture_of_other_formulas": [{"formula": "MgNb3Ru4", "space_group": "I4/mmm", "share_of_atoms": 0.8, "formation_energy_eV_per_atom": -0.366, "structure_is_from": "Alexandria"}, {"formula": "NbRu", "space_group": "Immm", "share_of_atoms": 0.2, "formation_energy_eV_per_atom": -0.309, "structure_is_by_analogy": true}], "energy_above_that_mixture_meV_per_atom": 52}, "notes_on_the_results": {"notes": ["The magnetic order is undecided, since the lowest states are too close to rank with confidence."]}, "run_times": {"relaxation_and_ground_state": ["The learned potential PET-MAD, first guess at the structure, which DFT may not use (10 atoms): 12 s on 4 vCPUs (AMD EPYC).", "r²SCAN single point, 6 runs (10 atoms): from 9 s (256 k-points, light settings) to 35 s (256 k-points, spin-polarised, light settings) on 4 vCPUs (AMD EPYC), summing to 2.0 min.", "r²SCAN single point, 8 runs (spin-polarised): from 15 s (20 atoms, 128 k-points, light settings) to 55 s (20 atoms, 288 k-points) on 16 vCPUs (AMD EPYC), summing to 3.6 min.", "r²SCAN relaxation, 3 runs (spin-polarised, 6 steps): from 18 s (10 atoms, 288 k-points) to 76 s (20 atoms, 288 k-points) on 16 vCPUs, summing to 2.0 min.", "r²SCAN single point, 6 runs (spin-polarised, light settings): from 37 s (20 atoms, 128 k-points) to 4.3 min (40 atoms, 108 k-points) on 16 vCPUs (AMD EPYC), summing to 8.1 min.", "r²SCAN single point with band energies (10 atoms, 576 k-points, bands at 162 k-points, spin-polarised): 19 s on 16 vCPUs (AMD EPYC).", "Together these used 3.9 vCPU-hours."]}}